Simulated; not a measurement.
{"what": "The passage of one Cd atom through monolayer InSe with one Se vacancy in the upper face.", "series": ["Metals through monolayer InSe with one Se vacancy in the upper face (the metal changes)", "Cd through openings in monolayer InSe (the opening changes)", "Cd through sheets with one chalcogen vacancy in the upper face (the sheet changes)"], "method": "Plane-wave PAW DFT in our DFT code, with a smooth cutoff about 450 eV, Gaussian smearing of 0.01 eV, a dipole correction and a search for lower electronic states at each minimum and top. Structures, and every value that names no other method, are from r²SCAN+rVV10 on Γ alone, at its own lattice constant. The values of HSE06+rVV10, rev-vdW-DF2, RPBE are single points at those structures, and not their own minima or saddles. HSE06's rVV10 has our DFT code's own fitted damping. RPBE has no dispersion. Each value under energies includes the change that r²SCAN+rVV10 gave on a Γ-centred 3×3 k-mesh. The periodic cell is neutral, with one guest, and the sheet free-standing, with no substrate, metal film or field. Energies are static, with no zero-point or thermal terms, and with collinear spin and no spin–orbit coupling.", "search": "The learned potential PET-MAD-S 1.6 proposed the structures: it dropped the atom on up to ten spots of each face (or of one, where they're alike) and put it at 16 random places in the sheet, all within 2.9 Å of the defect's middle, and relaxed 7 ways through, of which 3 had their minima relaxed in DFT. The minima and tops given here were then relaxed in r²SCAN+rVV10, with every atom free and the cell fixed, the tops by a climbing elastic band. The atom was also dropped into the widest channel in r²SCAN+rVV10 itself. The path is the lowest over all those hops, which may be joined through copies by symmetry. Hops that looked far lower than the highest weren't climbed. No path was tried on which the atom stays behind in place of one of the sheet's, so a lower route may exist. The landings and the path were chosen on the coarser k-mesh. In choosing the deepest minimum, three more within 0.15 eV of the lowest were also compared on the finer one.", "lab_check": "The barriers are unchecked, as we found no measured one for a metal's passage through a known opening. Against related measurements, mostly on supported sheets or bulk crystals, r²SCAN+rVV10 missed two of our marks. Taking a top under the free atom's energy plus 0.3 eV as passable, it gave 4 of 5 reported outcomes (3 of them inferred with DFT's help), but not the only one that was blocked, Au at bilayer silica. For K on graphene it gave a binding 46% (0.46 eV) stronger, and a height just over 7% lower, than those on graphite, against marks of 25% and 7%. It met our marks on 6 bond lengths in graphene's holes (1.2% off on average; 4 are EXAFS fits of N-doped carbon powders) and on adatoms' sites and magnetism (5 of 6 right, but not Co's site).", "known_errors": "The search can miss a lower path or minimum. A second one, with other random starts and twice the effort, moved 5 of 58 random cases' barriers by over 0.1 eV: one down by 0.4 eV (53%), and four up by 8 to 14%. Another learned potential led DFT to a barrier over 0.1 eV lower in 2 of 27 (by 4 to 5%), and to such a deeper minimum in 1 of 28 (by 7% of its binding). Cells about twice as large moved 10 barriers by 0.05 eV on average (1.5% of their mean, but 45% of the smallest), and their binding energies by up to 7%, though the cases that depend most on the k-mesh weren't among them. In 4 cases VASP, on the same structures, differed by up to 0.02 eV in the barrier (at most 8%) and up to 0.13 eV in the binding energy (29% of that one).", "definitions": "A minimum counts if the guest has pulled none of the sheet's atoms from its place and lies within 3.7 Å of the defect's axis, or else only where no other was found. A landing is the lowest such one that an atom dropped from that side relaxed into, which can lie within the sheet, or at which the proposed paths stopped at over 3.2 Å from the middle on that side, if the way from there has the same top. A barrier is the path's top over that landing, so it leaves out the energy to get away again afterwards. The binding energy is the free atom's and the empty sheet's, less that of the deepest minimum that counts, which needn't lie on the path. A height is over the sheet's middle plane, as that lies about the atom. The solid metal is hcp Cd. An atom is out of its place if it has lost over half of its bonds or, except at a landing, if the guest has taken its site. Such exchanges weren't searched for, and can lie much deeper.", "empty_sheet": {"cell": "In32Se31", "unstrained_lattice_constant_A": 4.007, "faces_are_alike": false, "widest_straight_channel_radius_to_the_nuclei_A": 2.16, "cell_moment_muB": {"r²SCAN+rVV10": 0.0, "HSE06+rVV10": 0.0, "rev-vdW-DF2": 0.0, "RPBE": 0.0}, "highest_filled_and_lowest_empty_level_from_the_upper_vacuum_eV": {"r²SCAN+rVV10": [-5.92, -4.2], "HSE06+rVV10": [-6.11, -4.07]}, "about": "This is the lowest form that was found from starts near the plain cut. One whose atoms have hopped to other sites could be lower.", "largest_move_as_the_opening_relaxed_A": 0.35}, "free_atom_moment_muB": {"r²SCAN+rVV10": 0.0, "HSE06+rVV10": 0.0, "rev-vdW-DF2": 0.0, "RPBE": 0.0}, "energies": {"barrier_from_above_eV": {"r²SCAN+rVV10": 1.24, "HSE06+rVV10": 1.3, "rev-vdW-DF2": 1.29, "RPBE": 1.5}, "barrier_from_below_eV": {"r²SCAN+rVV10": 1.08, "HSE06+rVV10": 1.15, "rev-vdW-DF2": 1.18, "RPBE": 1.42}, "binding_energy_eV": {"r²SCAN+rVV10": 0.34, "HSE06+rVV10": 0.35, "rev-vdW-DF2": 0.24, "RPBE": -0.08}, "top_over_the_free_atom_eV": {"r²SCAN+rVV10": 0.9, "HSE06+rVV10": 0.95, "rev-vdW-DF2": 1.05, "RPBE": 1.58}, "deepest_minimum_over_the_solid_metal_eV": {"r²SCAN+rVV10": 0.99}, "top_over_the_solid_metal_eV": {"r²SCAN+rVV10": 2.23}, "deepest_minimum_over_an_adatom_on_the_perfect_sheet_eV": {"r²SCAN+rVV10": -0.14, "HSE06+rVV10": -0.14, "rev-vdW-DF2": -0.09, "RPBE": -0.1}, "top_over_an_adatom_on_the_perfect_sheet_eV": {"r²SCAN+rVV10": 1.09, "HSE06+rVV10": 1.16, "rev-vdW-DF2": 1.2, "RPBE": 1.4}}, "agreement": {"barrier_from_above": "The 4 functionals span 0.26 eV (21% of r²SCAN+rVV10's value), and agree on the sign.", "binding_energy": "The 4 functionals span 0.43 eV (126% of r²SCAN+rVV10's value), and differ in sign.", "top_over_the_free_atom": "The 4 functionals span 0.68 eV (76% of r²SCAN+rVV10's value), and agree on the sign."}, "rates": {"about": "log₁₀ of the passages a second of an atom at the upper landing, by Arrhenius's law with an assumed, and not calculated, attempt frequency of 10¹³ per second. It leaves out getting away on the far side, and the atom's leaving by easier ways.", "at_100_C": {"r²SCAN+rVV10": -3.7, "HSE06+rVV10": -4.6, "rev-vdW-DF2": -4.4, "RPBE": -7.3, "spread_in_decades": 3.5}, "at_400_C": {"r²SCAN+rVV10": 3.7, "HSE06+rVV10": 3.3, "rev-vdW-DF2": 3.3, "RPBE": 1.8, "spread_in_decades": 1.9}}, "landing_from_above": {"height_A": 4.76, "nearest_neighbours_A": {"Se": [3.7], "In": [3.71, 3.75]}, "guest_hirshfeld_moment_muB": 0.0, "guest_bader_charge_e": 0.04, "largest_move_of_a_sheet_atom_A": 0.03, "cell_moment_muB": {"r²SCAN+rVV10": 0.0, "HSE06+rVV10": 0.0, "rev-vdW-DF2": 0.0, "RPBE": 0.0}, "highest_filled_and_lowest_empty_level_from_the_upper_vacuum_eV": {"r²SCAN+rVV10": [-5.58, -4.22], "HSE06+rVV10": [-5.68, -4.07]}}, "landing_from_below": {"height_A": -5.39, "nearest_neighbours_A": {"Se": [3.56, 3.57, 3.57]}, "guest_hirshfeld_moment_muB": 0.0, "guest_bader_charge_e": 0.07, "largest_move_of_a_sheet_atom_A": 0.02, "cell_moment_muB": {"r²SCAN+rVV10": 0.0, "HSE06+rVV10": 0.0, "rev-vdW-DF2": 0.0, "RPBE": 0.0}, "highest_filled_and_lowest_empty_level_from_the_upper_vacuum_eV": {"r²SCAN+rVV10": [-5.37, -4.22], "HSE06+rVV10": [-5.53, -4.09]}}, "top_of_the_path": {"height_A": -3.58, "nearest_neighbours_A": {"Se": [2.5, 2.52], "In": [3.05]}, "guest_hirshfeld_moment_muB": 0.0, "guest_bader_charge_e": 0.73, "sheet_bonds_opened": ["In–Se from 2.65 to 3.78 Å"], "largest_move_of_a_sheet_atom_A": 1.17, "cell_moment_muB": {"r²SCAN+rVV10": 0.0, "HSE06+rVV10": 0.0, "rev-vdW-DF2": 0.0, "RPBE": 0.0}, "highest_filled_and_lowest_empty_level_from_the_upper_vacuum_eV": {"r²SCAN+rVV10": [-5.31, -4.5], "HSE06+rVV10": [-5.44, -4.41]}, "energy_of_bending_the_sheet_alone_eV": 2.75}, "lower_minimum_with_an_atom_of_the_sheet_out_of_its_place": {"under_the_deepest_that_counts_eV": 0.3, "height_A": -1.84, "from_the_axis_A": 2.23, "nearest_neighbours_A": {"Se": [2.62, 2.64, 2.64], "In": [2.8]}, "sheet_bonds_opened": ["In–Se from 2.65 to 4.53 Å", "In–In from 2.83 to 3.40 Å", "In–Se from 2.65 to 4.43 Å", "In–Se from 2.65 to 4.43 Å"], "sheet_bonds_made": ["In–Se from 4.64 to 2.76 Å", "In–Se from 4.64 to 2.76 Å"]}, "path": {"about": "From above to below, in r²SCAN+rVV10, without the finer mesh. Energies count from the landing from above, and the images' include the smearing's entropy.", "steps": [{"minimum_eV": 0.0, "height_A": 4.76, "nearest_neighbours_A": {"Se": [3.7], "In": [3.71, 3.75]}}, {"hop": "climbed", "top_eV": 0.48, "images_height_A": [4.76, 4.0, 3.3, 2.93, 2.8, 2.55, 1.81, 1.42, 1.45], "images_eV": [0.0, 0.17, 0.48, 0.33, 0.34, 0.4, 0.39, 0.14, -0.03], "images_cell_moment_muB": [0, 0, 0, 0, 0, 0, 0, 0, 0], "its_dips_relaxed": [{"minimum_eV": 0.3, "height_A": 2.79, "nearest_neighbours_A": {"Se": [2.55], "In": [2.72, 2.96]}}]}, {"minimum_eV": -0.03, "height_A": 1.45, "nearest_neighbours_A": {"Se": [2.6, 2.6], "In": [2.84, 2.84]}}, {"hop": "climbed", "top_eV": 0.51, "images_height_A": [1.45, 1.31, 1.15, 0.7, 0.32], "images_eV": [-0.03, 0.19, 0.33, 0.51, 0.42], "images_cell_moment_muB": [0, 0, 0, 0, 0]}, {"minimum_eV": 0.42, "height_A": 0.32, "nearest_neighbours_A": {"Se": [2.56, 2.71], "In": [2.77, 2.83]}}, {"hop": "climbed", "top_eV": 1.3, "images_height_A": [0.32, 1.15, 0.58, 0.25, -1.19, -1.95, -3.75, -3.58, -5.39], "images_eV": [0.42, 0.76, 0.87, 0.56, 0.94, 0.67, 1.2, 1.3, 0.12], "images_cell_moment_muB": [0, 0, 0, 0, 0, 0, 0, 0, 0], "its_dips_relaxed": [{"minimum_eV": 0.51, "height_A": 0.43, "nearest_neighbours_A": {"In": [2.65, 2.72, 2.74]}}, {"minimum_eV": 0.63, "height_A": -1.6, "nearest_neighbours_A": {"Se": [2.6, 2.7, 2.7], "In": [2.83]}}]}, {"minimum_eV": 0.12, "height_A": -5.39, "nearest_neighbours_A": {"Se": [3.56, 3.57, 3.57]}}], "crosses_this_far_from_the_axis_A": 0.2}, "structures": {"about": "Cartesian positions in Å, from r²SCAN+rVV10, of the guest and of 24 of the sheet's atoms about its way.", "cell": [[16.03, 0.0, 0.0], [-8.015, 13.882, 0.0], [0.0, 0.0, 19.0]], "empty": ["In -1.70 0.98 1.35", "In -1.94 1.12 -1.46", "Se 0.00 0.00 -2.88", "In -3.98 4.58 1.42", "In -4.00 4.61 -1.37", "Se -1.94 3.34 2.62", "Se -2.00 3.47 -2.66", "In 0.00 -1.97 1.35", "In 0.00 -2.24 -1.46", "Se 1.92 -3.35 2.62", "In 1.70 0.98 1.35", "In 1.94 1.12 -1.46", "Se 3.86 0.01 2.62", "Se 4.01 0.00 -2.66", "In 0.00 4.62 1.38", "In 0.00 4.64 -1.40", "Se 1.94 3.34 2.62", "Se 2.00 3.47 -2.66", "Se -3.86 0.01 2.62", "Se -4.01 0.00 -2.66", "In -4.00 -2.31 1.38", "In -4.02 -2.32 -1.40", "Se -1.92 -3.35 2.62", "Se -2.01 -3.47 -2.66"], "landing_from_above": ["Cd -0.04 0.92 4.68", "In -1.69 0.96 1.36", "In -1.94 1.12 -1.46", "Se 0.00 0.00 -2.87", "In -3.98 4.58 1.42", "In -4.00 4.62 -1.37", "Se -1.95 3.33 2.61", "Se -2.00 3.48 -2.66", "In 0.00 -1.97 1.32", "In 0.00 -2.25 -1.49", "Se 1.91 -3.34 2.61", "In 1.69 0.96 1.35", "In 1.94 1.12 -1.46", "Se 3.85 0.01 2.63", "Se 4.01 0.00 -2.67", "In 0.00 4.62 1.39", "In 0.00 4.64 -1.39", "Se 1.94 3.32 2.61", "Se 2.00 3.48 -2.66", "Se -3.85 0.01 2.63", "Se -4.01 0.00 -2.66", "In -4.00 -2.31 1.39", "In -4.02 -2.32 -1.40", "Se -1.91 -3.34 2.61", "Se -2.02 -3.48 -2.68"], "landing_from_below": ["Cd 0.00 2.47 -5.44", "In -1.69 0.98 1.34", "In -1.94 1.12 -1.47", "Se 0.00 -0.02 -2.88", "In -3.98 4.58 1.43", "In -4.01 4.62 -1.36", "Se -1.94 3.34 2.61", "Se -2.01 3.48 -2.68", "In 0.00 -1.98 1.36", "In 0.00 -2.25 -1.45", "Se 1.92 -3.35 2.62", "In 1.70 0.99 1.34", "In 1.93 1.12 -1.47", "Se 3.85 0.02 2.61", "Se 4.01 0.00 -2.67", "In 0.00 4.63 1.37", "In 0.00 4.64 -1.41", "Se 1.94 3.34 2.61", "Se 2.01 3.48 -2.68", "Se -3.85 0.02 2.61", "Se -4.01 0.00 -2.67", "In -4.00 -2.31 1.38", "In -4.02 -2.32 -1.40", "Se -1.92 -3.35 2.62", "Se -2.01 -3.48 -2.66"], "top_of_the_path": ["Cd -0.60 2.25 -3.63", "In -1.95 0.71 1.65", "In -2.13 1.34 -1.15", "Se 0.04 -0.02 -2.74", "In -3.93 4.49 1.28", "In -3.92 4.55 -1.55", "Se -2.00 3.27 2.61", "Se -1.98 4.34 -3.46", "In 0.15 -1.71 1.57", "In -0.06 -2.36 -1.19", "Se 2.00 -3.44 2.67", "In 1.85 0.74 1.47", "In 2.05 1.08 -1.32", "Se 4.05 -0.05 2.73", "Se 4.02 -0.02 -2.71", "In -0.10 4.48 1.28", "In -0.12 4.82 -1.51", "Se 1.89 3.25 2.49", "Se 1.90 3.43 -2.65", "Se -4.20 -0.06 2.92", "Se -3.96 -0.01 -2.64", "In -4.02 -2.29 1.53", "In -3.99 -2.26 -1.27", "Se -1.85 -3.30 2.63", "Se -2.02 -3.45 -2.57"]}, "run_times": ["relaxation with r²SCAN+rVV10 in our DFT code (4 atoms): 9 s on 8 vCPUs (AMD EPYC).", "starting structures, relaxed by the learned potential PET-MAD-S 1.6 (63 atoms): 28 s on 4 vCPUs (AMD EPYC).", "r²SCAN+rVV10 relaxations in our DFT code, with searches for lower electronic states, 36 runs (63 to 64 atoms): 47 to 1,130 s each on 16 vCPUs (AMD EPYC, AMD EPYC 9755, Intel Xeon).", "a search for resting places and paths, by the learned potential PET-MAD-S 1.6 (64 atoms): 938 s on 8 vCPUs (AMD EPYC).", "r²SCAN+rVV10 climbing elastic band in our DFT code, with a search for lower electronic states at its top, 7 runs (64 atoms): 213 to 3,408 s each on 16 vCPUs (AMD EPYC, Intel Xeon).", "single points in our DFT code, with searches for lower electronic states, by r²SCAN+rVV10, rev-vdW-DF2, RPBE, 8 runs (1 to 64 atoms): 18 to 608 s each on 16 vCPUs (AMD EPYC, AMD EPYC 9755, Intel Xeon 6975P-C).", "HSE06+rVV10 single point in our DFT code, started from r²SCAN+rVV10's, with searches for lower electronic states, 3 runs (64 atoms): 26 to 34 s each on one H100.", "single points in our DFT code, with searches for lower electronic states, by r²SCAN+rVV10 (63 atoms): 144 s on 16 vCPUs (AMD EPYC 9755).", "HSE06+rVV10 single point in our DFT code, started from r²SCAN+rVV10's, with searches for lower electronic states, 2 runs (1 to 63 atoms): 13 to 25 s each on one H200.", "r²SCAN+rVV10 relaxation of the solid metal in our DFT code (2 atoms): 8 s on 8 vCPUs (AMD EPYC)."]}